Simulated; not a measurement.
{"step": "Ru(CH2CHCH2)2* → Ru(CH2CHCH2)(CH2CCH2)* + H*", "face": "Ru(0001)", "about": "Part of a network of reactions for the thermal atomic layer deposition of Ru on itself. The slab was cut from the crystal at rev-vdW-DF2's lattice (a = 2.711, c = 4.276 Å), and is 6.4 Å thick, with its lowest 50% of atoms held. In rev-vdW-DF2's tests of this slab with Cl, CO and an adatom, a finer k-mesh than the energies' moved an energy of adsorption by up to 0.01 eV (0.5%), a wider cell (where the site was the same) by 0.01 eV (0.6%), and more held layers by 0.07 eV (3.3%), where the percentages are of those energies' mean size.", "method": "Plane-wave PAW DFT in our DFT code. rev-vdW-DF2 made the structures and vibrations, from starts that learned potentials proposed, and r²SCAN+rVV10, optB88-vdW and RPBE are single points on those structures. optB88-vdW is close kin to rev-vdW-DF2, so their agreement shows little, and RPBE has no dispersion, so it binds large fragments too weakly. A star marks what is adsorbed. Each fragment is alone in its cell on a clean face, where a film that grows is crowded and rough. Energies are electronic, with no zero-point energy unless they say so. The slab is Ru64, with its lowest 32 atoms held, in a cell of 1.02 nm² by 25 Å, with a dipole correction. Its k-mesh is 2×2 shifted for structures and 3×3 shifted for energies, which are extrapolated from a Gaussian smearing of 0.2 eV. Each energy had a search for lower electronic states. rev-vdW-DF2's also tested for a magnet, and the other methods have spin only where it found one. Wavenumbers are with the slab held still, so by the reduced mass the stretch of a bond to one of its atoms is too low, by up to about half where that atom is much the lighter. Reactants and products are each at their lowest found, and apart, from runs that aren't among those timed here. Atoms count as bonded within 1.22 times the sum of their covalent radii plus 0.1 Å, and hollows of different stacking aren't told apart.", "search": "The learned potential PET-MAD began 18 scans and 40 guesses with the bonds half made, and refined the lowest, which it also tried at 24 other places. Another learned potential climbed from 32 copies of the lowest tops. A second search began from a low pose of Ru(CH2CHCH2)2* that DFT had relaxed. DFT tried 6 of the lowest paths, and a lower one may exist. Moves between sites and conformers are taken to be faster than the step. One calculator jumped between all these structures, which is the likely cause of any warning on its trajectory's energy.", "known_errors": ["Against 15 barriers of small molecules on Ru, Rh, Ir and NiAl, derived from measurements (three are those of functionals that match molecular beams, one of them RPBE), the mean absolute error was 0.41 eV (46% of the mean size) in rev-vdW-DF2, 0.50 (55%) in r²SCAN+rVV10, 0.35 (39%) in optB88-vdW and 0.16 (18%) in RPBE. On average rev-vdW-DF2 put the 7 from the gas 0.56 eV (77%) too low, the 5 splittings on the surface 0.29 eV (31%) too low and the 3 recombinations 0.28 eV (22%) too high. In rev-vdW-DF2, 29 differences between them of over 0.2 eV (0.87 on average) were 58% off, and 86% had the right sign. So rev-vdW-DF2 missed our pass mark (0.2 eV and 25%, with differences under 50% off and 85% right in sign). RPBE met it. Trends between faces are barely tested. No measured case had a halogen, a precursor or a large ligand, or was on Mo or a silicide.", "In all 26 whole reactions that were checked against tabulated enthalpies (of metal halides, carbonyls and RuO₄), all four methods put the way from the gaseous precursor to the film too far uphill, by a mean 1.6 to 1.9 eV a molecule (47% to 57% of the mean size). Their spread doesn't show this error, and how it's shared among the steps is unknown.", "A random 162 steps were searched again on PET-MAD alone, about three times as hard and from another seed. In rev-vdW-DF2 its top was over 0.1 eV lower (about 14% of a typical barrier) in 24, and that much higher in 11. Only 10 of the lower ones were converged saddles that lead to the products, and those were at most 0.5 eV lower.", "As a test of the program alone, VASP made r²SCAN+rVV10 single points on the same structures for 1099 steps of smaller fragments without spin. Its barriers differed from our DFT code's by a mean 0.004 eV (0.6% of their mean size), and by at most 0.03."], "outcome": "The top is a saddle that was converged on DFT's forces, with a negative curvature along its mode. DFT relaxations from its two sides gave the structures before and after it. Those could stop at 0.05 eV/Å, so either may be a shelf and no true minimum.", "top_above_the_reactants_eV": {"rev-vdW-DF2": 0.46, "r²SCAN+rVV10": 0.55, "optB88-vdW": 0.48, "RPBE": 0.35, "range": "0.20 eV, 43% of their mean size (0.09 eV without RPBE)"}, "reaction_energy_eV": {"rev-vdW-DF2": -0.41, "r²SCAN+rVV10": -0.44, "optB88-vdW": -0.32, "RPBE": -0.32, "range": "0.12 eV, 32% of their mean size (0.12 eV without RPBE)", "signs": "agree"}, "rates": {"about": "By transition-state theory, at kT/h over the highest in free energy of the top and the two sides, with no tunnelling, diffusion or count of equivalent paths. Where two fragments meet, a constant is per site, and is to be multiplied by both coverages. The adsorbate's atoms vibrate harmonically on a rigid slab, with imaginary modes and those under 50 cm⁻¹ raised to that, which understates the entropy of what is loosely bound.", "°C": [200, 300, 400], "forward": {"rev-vdW-DF2_zero_point_change_to_the_top_eV": -0.14, "rev-vdW-DF2_prefactor_over_the_top_at_300_°C_per_s": "6.0e+12", "log10_rate_constant_per_s": {"rev-vdW-DF2": [9.2, 9.9, 10.4], "r²SCAN+rVV10": [8.3, 9.1, 9.7], "optB88-vdW": [9.1, 9.8, 10.3], "RPBE": [10.4, 10.9, 11.3], "range": [2.1, 1.8, 1.6], "range_without_RPBE": [0.9, 0.8, 0.7]}}, "backward": {"rev-vdW-DF2_zero_point_change_to_the_top_eV": 0.0, "rev-vdW-DF2_prefactor_over_the_top_at_300_°C_per_s": "1.3e+13", "log10_rate_constant_per_s": {"rev-vdW-DF2": [3.7, 5.4, 6.6], "r²SCAN+rVV10": [2.4, 4.3, 5.7], "optB88-vdW": [4.5, 6.0, 7.1], "RPBE": [5.9, 7.2, 8.1], "range": [3.5, 2.9, 2.4], "range_without_RPBE": [2.1, 1.7, 1.4]}}}, "in_rev-vdW-DF2": {"apart": {"Ru(CH2CHCH2)2*": "Ru to 4 Ru; C to 3 Ru; C to 1 Ru (×4)", "Ru(CH2CHCH2)(CH2CCH2)*": "Ru to 3 Ru; C to 3 Ru; C to 1 Ru (×2); C to 2 Ru (×2)", "H*": "H to 3 Ru"}, "along_the_path": {"before": {"eV_against_the_top_on_the_structures_mesh": -0.23, "parting_C5–H6_Å": 1.15, "bonded": "Ru to 4 Ru; C to 1 Ru (×3); H to 1 Ru (×2); C to 3 Ru"}, "top": {"eV_against_the_top_on_the_structures_mesh": 0.0, "parting_C5–H6_Å": 1.54, "bonded": "Ru to 4 Ru; C to 1 Ru (×3); H to 1 Ru; C to 3 Ru"}, "after": {"eV_against_the_top_on_the_structures_mesh": -0.38, "parting_C5–H6_Å": 2.35, "bonded": "Ru to 4 Ru; C to 1 Ru (×3); H to 3 Ru; C to 3 Ru"}}, "at_the_top": {"bonds_to_the_slab_Å": {"Ru1–Ru(s)": [2.39, 2.41, 2.86, 3.0], "C2–Ru(s)": [2.16], "C5–Ru(s)": [2.15], "H6–Ru(s)": [1.71], "C13–Ru(s)": [2.32], "C15–Ru(s)": [2.24, 2.35, 2.49]}, "own_bonds_Å": {"Ru1–C5": 2.11, "C2–C5": 1.49, "Ru1–C7": 2.17, "C5–C7": 1.42, "Ru1–C10": 2.09, "C10–C13": 1.45, "C13–C15": 1.46}, "bader_charge_e": -0.58, "bader_charges_e": {"Ru1": 0.38, "C2": -0.17, "C5": -0.25, "C7": -0.14, "C10": -0.17, "C13": -0.11, "C15": -0.27}, "work_function_eV": {"clean": 5.3, "with_it": 4.33}, "d_band_centre_of_the_bonded_atoms_when_clean_eV": -1.46, "largest_move_of_a_slab_atom_Å": 0.16, "wavenumbers_cm-1": "869i 79 106 131 139 152 188 198 211 273 278 349 354 414 439 460 510 516 548 602 617 680 685 803 862 874 910 917 965 1002 1017 1060 1069 1145 1167 1246 1265 1348 1354 1396 1414 1649 2537 2710 2880 2949 2953 2982 3011 3032 3063", "structure_Å": "Ru1 0.00 0.00 1.87; C2 0.94 -2.94 2.12; H3 1.71 -3.63 2.54; H4 0.00 -3.08 2.68; C5 1.43 -1.53 2.14; H6 2.84 -1.52 1.51; C7 1.48 -0.69 3.29; H8 2.21 0.12 3.35; H9 1.13 -1.09 4.25; C10 -1.39 0.51 3.34; H11 -1.76 -0.45 3.73; H12 -0.93 1.13 4.13; C13 -2.30 1.22 2.46; H14 -2.34 2.31 2.57; C15 -3.46 0.60 1.82; H16 -3.59 -0.47 2.11; H17 -4.42 1.17 2.02; Ru(s) 1.96 -1.10 0.11; Ru(s) 0.63 1.41 0.02; Ru(s) -0.88 -1.20 0.00; Ru(s) -2.11 1.23 0.14; Ru(s) 0.61 -3.44 0.05; Ru(s) -3.51 -1.11 0.01; Ru(s) -4.82 1.27 0.02"}}, "run_times": ["a search for a fragment's poses with the learned potential PET-MAD (81 atoms): 751 s on 16 vCPUs (AMD EPYC).", "a search for a step's saddles with the learned potential PET-MAD, 2 runs (81 atoms): 820 to 863 s each on 16 vCPUs (AMD EPYC, Intel Xeon).", "rev-vdW-DF2 search for a saddle and its ends in our DFT code, with the learned potential PET-MAD choosing the steps, 3 runs (81 atoms): 586 to 1,489 s each on 16 vCPUs (AMD EPYC, Intel Xeon).", "rev-vdW-DF2 relaxation of a slab in our DFT code (64 atoms): 29 s on 16 vCPUs (AMD EPYC).", "rev-vdW-DF2 single point on a slab in our DFT code, with a search for lower electronic states, 3 runs (64 to 81 atoms): 18 to 408 s each on 16 vCPUs (AMD EPYC).", "r²SCAN+rVV10 single point on a slab in our DFT code, with a search for lower electronic states, 2 runs (64 to 81 atoms): 115 to 523 s each on 16 vCPUs (AMD EPYC, Intel Xeon).", "optB88-vdW single point on a slab in our DFT code, with a search for lower electronic states, 2 runs (64 to 81 atoms): 35 to 78 s each on 16 vCPUs (AMD EPYC).", "RPBE single point on a slab in our DFT code, with a search for lower electronic states, 2 runs (64 to 81 atoms): 31 to 141 s each on 16 vCPUs (AMD EPYC, Intel Xeon).", "searches for saddles and their ends with a learned potential, and not DFT (81 atoms): 10 s on one shared H100.", "rev-vdW-DF2 force constants of an adsorbate by finite differences in our DFT code, 3 runs (81 atoms): 917 to 1,575 s each on 16 vCPUs (Intel Xeon)."]}